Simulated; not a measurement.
{"step": "CH3CNCH2* → CH2CNCH2* + H*", "face": "RhAl(110)", "about": "Part of a network of reactions for the thermal atomic layer deposition of RhAl on itself. The slab was cut from the crystal at rev-vdW-DF2's lattice (a = 2.990 Å), and is 6.4 Å thick, with its lowest 50% of atoms held and Al and Rh outermost. In rev-vdW-DF2 it had the lowest surface energy of 8 endings of 5 low-index faces that aren't polar, each in its smallest cell, at chemical potentials midway between those of the film's equilibria with its two neighbouring solids. In rev-vdW-DF2's tests of this slab with Cl, CO and an adatom, a finer k-mesh than the energies' moved an energy of adsorption by up to 0.04 eV (2.3%), a wider cell (where the site was the same) by 0.009 eV (0.5%), and more held layers by 0.06 eV (3.7%), where the percentages are of those energies' mean size.", "method": "Plane-wave PAW DFT in our DFT code. rev-vdW-DF2 made the structures and vibrations, from starts that learned potentials proposed, and r²SCAN+rVV10, optB88-vdW and RPBE are single points on those structures. optB88-vdW is close kin to rev-vdW-DF2, so their agreement shows little, and RPBE has no dispersion, so it binds large fragments too weakly. A star marks what is adsorbed. Each fragment is alone in its cell on a clean face, where a film that grows is crowded and rough. Energies are electronic, with no zero-point energy unless they say so. The slab is Al32Rh32, with its lowest 32 atoms held, in a cell of 1.01 nm² by 22.5 Å, with a dipole correction. Its k-mesh is 2×2 shifted for structures and 3×3 for energies, which are extrapolated from a Gaussian smearing of 0.2 eV. Each energy had a search for lower electronic states. rev-vdW-DF2's also tested for a magnet, and the other methods have spin only where it found one. Wavenumbers are with the slab held still, so by the reduced mass the stretch of a bond to one of its atoms is too low, by up to about half where that atom is much the lighter. Reactants and products are each at their lowest found, and apart, from runs that aren't among those timed here. Atoms count as bonded within 1.22 times the sum of their covalent radii plus 0.1 Å, and hollows of different stacking aren't told apart.", "search": "The learned potential PET-MAD began 18 scans and 40 guesses with the bonds half made, and refined the lowest, which it also tried at 24 other places. Another learned potential climbed from 32 copies of the lowest tops. DFT tried 2 of the lowest paths, and a lower one may exist. Moves between sites and conformers are taken to be faster than the step. One calculator jumped between all these structures, which is the likely cause of any warning on its trajectory's energy.", "known_errors": ["Against 15 barriers of small molecules on Ru, Rh, Ir and NiAl, derived from measurements (three are those of functionals that match molecular beams, one of them RPBE), the mean absolute error was 0.41 eV (46% of the mean size) in rev-vdW-DF2, 0.50 (55%) in r²SCAN+rVV10, 0.35 (39%) in optB88-vdW and 0.16 (18%) in RPBE. On average rev-vdW-DF2 put the 7 from the gas 0.56 eV (77%) too low, the 5 splittings on the surface 0.29 eV (31%) too low and the 3 recombinations 0.28 eV (22%) too high. In rev-vdW-DF2, 29 differences between them of over 0.2 eV (0.87 on average) were 58% off, and 86% had the right sign. So rev-vdW-DF2 missed our pass mark (0.2 eV and 25%, with differences under 50% off and 85% right in sign). RPBE met it. Trends between faces are barely tested. No measured case had a halogen, a precursor or a large ligand, or was on Mo or a silicide.", "A random 162 steps were searched again on PET-MAD alone, about three times as hard and from another seed. In rev-vdW-DF2 its top was over 0.1 eV lower (about 14% of a typical barrier) in 24, and that much higher in 11. Only 10 of the lower ones were converged saddles that lead to the products, and those were at most 0.5 eV lower.", "As a test of the program alone, VASP made r²SCAN+rVV10 single points on the same structures for 1099 steps of smaller fragments without spin. Its barriers differed from our DFT code's by a mean 0.004 eV (0.6% of their mean size), and by at most 0.03."], "outcome": "The top is a saddle that was converged on DFT's forces, with a negative curvature along its mode. DFT relaxations from its two sides gave the structures before and after it. Those could stop at 0.05 eV/Å, so either may be a shelf and no true minimum.", "top_above_the_reactants_eV": {"rev-vdW-DF2": 0.59, "r²SCAN+rVV10": 0.46, "optB88-vdW": 0.7, "RPBE": 0.74, "range": "0.28 eV, 45% of their mean size (0.24 eV without RPBE)"}, "reaction_energy_eV": {"rev-vdW-DF2": -0.17, "r²SCAN+rVV10": -0.3, "optB88-vdW": -0.08, "RPBE": -0.01, "range": "0.29 eV, 207% of their mean size (0.22 eV without RPBE)", "signs": "too near zero to tell"}, "rates": {"about": "By transition-state theory, at kT/h over the highest in free energy of the top and the two sides, with no tunnelling, diffusion or count of equivalent paths. Where two fragments meet, a constant is per site, and is to be multiplied by both coverages. The adsorbate's atoms vibrate harmonically on a rigid slab, with imaginary modes and those under 50 cm⁻¹ raised to that, which understates the entropy of what is loosely bound.", "°C": [200, 300, 400], "forward": {"rev-vdW-DF2_zero_point_change_to_the_top_eV": -0.13, "rev-vdW-DF2_prefactor_over_the_top_at_300_°C_per_s": "3.3e+12", "log10_rate_constant_per_s": {"rev-vdW-DF2": [7.6, 8.5, 9.1], "r²SCAN+rVV10": [8.9, 9.6, 10.1], "optB88-vdW": [6.4, 7.5, 8.3], "RPBE": [6.0, 7.2, 8.0], "range": [2.9, 2.4, 2.1], "range_without_RPBE": [2.5, 2.1, 1.8]}}, "backward": {"rev-vdW-DF2_zero_point_change_to_the_top_eV": 0.01, "rev-vdW-DF2_prefactor_over_the_top_at_300_°C_per_s": "7.9e+12", "log10_rate_constant_per_s": {"rev-vdW-DF2": [4.7, 6.2, 7.2], "r²SCAN+rVV10": [4.6, 6.1, 7.1], "optB88-vdW": [4.4, 5.9, 7.0], "RPBE": [4.8, 6.3, 7.3], "range": [0.4, 0.4, 0.3], "range_without_RPBE": [0.3, 0.3, 0.2]}}}, "in_rev-vdW-DF2": {"apart": {"CH3CNCH2*": "C to 1 Rh; N to 1 Al and 1 Rh; C to 1 Al and 1 Rh", "CH2CNCH2*": "C to 1 Rh (×2); C to 1 Al and 1 Rh; N to 1 Al and 1 Rh", "H*": "H to 1 Al and 2 Rh"}, "along_the_path": {"before": {"eV_against_the_top_on_the_structures_mesh": -0.42, "parting_C6–H7_Å": 1.1, "bonded": "C to 1 Rh; N to 1 Al and 1 Rh; C to 1 Al and 1 Rh"}, "top": {"eV_against_the_top_on_the_structures_mesh": 0.0, "parting_C6–H7_Å": 1.55, "bonded": "C to 1 Rh (×2); N to 1 Al and 1 Rh; C to 1 Al and 1 Rh; H to 1 Rh"}, "after": {"eV_against_the_top_on_the_structures_mesh": -0.19, "parting_C6–H7_Å": 2.29, "bonded": "C to 1 Rh (×2); N to 1 Al and 1 Rh; C to 1 Al and 1 Rh; H to 1 Al and 1 Rh"}}, "at_the_top": {"bonds_to_the_slab_Å": {"C1–Rh(s)": [2.2], "N4–Al(s)": [1.94], "N4–Rh(s)": [2.23], "C5–Al(s)": [1.96], "C5–Rh(s)": [2.24], "C6–Rh(s)": [2.32], "H7–Rh(s)": [1.66]}, "own_bonds_Å": {"C1–H2": 1.09, "C1–H3": 1.09, "C1–N4": 1.37, "N4–C5": 1.46, "C5–C6": 1.42, "C6–H8": 1.1, "C6–H9": 1.09}, "bader_charge_e": -1.21, "bader_charges_e": {"C1": 0.34, "H2": 0.06, "H3": 0.06, "N4": -1.3, "C5": -0.36, "C6": -0.07, "H7": -0.06, "H8": 0.06, "H9": 0.06}, "work_function_eV": {"clean": 5.05, "with_it": 4.25}, "d_band_centre_of_the_bonded_atoms_when_clean_eV": -1.61, "largest_move_of_a_slab_atom_Å": 0.27, "wavenumbers_cm-1": "738i 181 195 222 314 334 347 378 406 539 610 708 805 884 923 1077 1100 1147 1218 1276 1413 1423 1752 2982 3003 3083 3112", "structure_Å": "C1 0.00 0.00 2.05; H2 -0.60 -0.70 2.64; H3 0.07 1.04 2.38; N4 1.10 -0.50 1.42; C5 1.32 -1.95 1.41; C6 2.38 -2.43 2.23; H7 3.70 -2.67 1.45; H8 2.86 -1.73 2.92; H9 2.30 -3.46 2.59; Rh(s) -0.46 0.00 -0.10; Al(s) 2.24 0.10 -0.03; Al(s) 0.21 -2.70 -0.02; Rh(s) 2.95 -2.50 -0.02"}}, "run_times": ["a search for a fragment's poses with the learned potential PET-MAD (73 atoms): 509 s on 16 vCPUs (Intel Xeon).", "a search for a step's saddles with the learned potential PET-MAD (73 atoms): 583 s on 16 vCPUs (AMD EPYC).", "rev-vdW-DF2 search for a saddle and its ends in our DFT code, with the learned potential PET-MAD choosing the steps (73 atoms): 409 s on 16 vCPUs (AMD EPYC).", "rev-vdW-DF2 relaxation of a slab in our DFT code (64 atoms): 21 s on 16 vCPUs (AMD EPYC).", "rev-vdW-DF2 single point on a slab in our DFT code, with a search for lower electronic states, 3 runs (64 to 73 atoms): 12 to 158 s each on 16 vCPUs (AMD EPYC).", "r²SCAN+rVV10 single point on a slab in our DFT code, with a search for lower electronic states, 2 runs (64 to 73 atoms): 55 to 189 s each on 16 vCPUs (AMD EPYC, Intel Xeon).", "optB88-vdW single point on a slab in our DFT code, with a search for lower electronic states, 2 runs (64 to 73 atoms): 19 to 31 s each on 16 vCPUs (AMD EPYC).", "RPBE single point on a slab in our DFT code, with a search for lower electronic states, 2 runs (64 to 73 atoms): 16 to 22 s each on 16 vCPUs (AMD EPYC).", "searches for saddles and their ends with a learned potential, and not DFT (73 atoms): 13 s on one shared H100.", "rev-vdW-DF2 force constants of an adsorbate by finite differences in our DFT code, 2 runs (73 atoms): 215 to 923 s each on 16 vCPUs (AMD EPYC, Intel Xeon)."]}